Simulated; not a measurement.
{"formula": "K3TmSb2O6", "space_group": "P-3m1", "property": "Mössbauer parameters", "of": {"nucleus": "121Sb"}, "method": {"name": "r²SCAN", "program": "our DFT code", "known_error": "In our tests its isomer shifts missed 16 measured ones by 0.5 mm/s on average, and its quadrupole couplings missed 83 measured ones of various elements, three of them Sb's, by 10% in the median."}, "notes": ["The parameters are for atoms at rest. Velocities are for the γ ray of 37.13 keV. The coupling is eQVzz, for the ground level's tabulated quadrupole moment Q of −543 mb (Stone, IAEA, INDC(NDS)-0833, 2021).", "The isomer shift is against InSb, from the density at the nucleus by a straight line that is fitted to the measured shifts of 16 sites. In our tests that line put InSb itself at +0.47 mm/s, and not at zero. How well it ranks similar crystals hasn't been tested. Any hyperfine field from the 4f moments of Tm is left out.", "Spin–orbit coupling is left out, which can move the gradients at and beside Sb. In our tests it moved some heavy elements' by next to nothing, and Bi's in Bi₂Se₃ by over half.", "The remaining notes are on the crystal's structure and ground state.", "Tm is calculated as trivalent, with its 4f electrons held in the core, so their moment and levels are left out. Its PAW file is pslibrary's, regenerated with an added f projector that was set by agreement with VASP.", "Tm's empty 4f level may really lie below the conduction band, and narrow the gap.", "The gap in r²SCAN is usually too narrow, unless a real 4f level lies inside it.", "The ground state's values with spin–orbit coupling are our DFT code's without it, plus the changes that VASP finds in r²SCAN, since our DFT code can't add it with our PAW files that hold 4f electrons in the core."], "structure": {"cell": {"a": 5.997, "c": 7.068}, "sites": [["K", "1a", 0, 0, 0], ["K", "2d", "1/3", "2/3", 0.3536], ["Tm", "1b", 0, 0, 0.5], ["Sb", "2d", "1/3", "2/3", 0.8206], ["O", "6i", 0.1712, 0.8288, 0.687]], "relaxed_in": "r²SCAN", "starting_structure": "a calculated one from the Alexandria database"}, "values": {"sites": {"Sb": {"isomer_shift_mm_per_s": 0.67, "quadrupole_coupling_mm_per_s": 13.91, "Vzz_1e21_V_per_m2": -31.7, "asymmetry": 0, "Vzz_axis": "along c"}}}, "ground_state": {"method": "r²SCAN", "program": "our DFT code", "energy_above_hull_meV_per_atom": 0, "magnetic_order_without_4f_moments": "none"}, "notes_on_the_results": {"notes": ["By Löwdin's projections, Sb's valence shell holds 1.50 s and 2.22 p electrons, of which the p orbital along the axis of Vzz holds 1.02 electrons, and the two across it 0.60 each on average. These counts move charge from anions to cations, so they compare only between sites with like neighbours, and to about 0.03 electron. In our tests such counts followed large changes of a gradient, but not always those of about 10%. In a few test crystals an s electron was worth about −19 mm/s of shift, and a p electron +1."]}, "run_times": {"this_property": ["Our DFT code, r²SCAN single point with electric field gradients (12 atoms, 243 k-points): 22 s on 4 vCPUs (Intel Xeon).", "Our DFT code, r²SCAN single point (12 atoms, 243 k-points): 15 s on 4 vCPUs (Intel Xeon).", "Together these used 2.5 vCPU-minutes."]}}